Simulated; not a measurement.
{"formula": "Ni3Cu", "space_group": "Pmmm", "property": "magnetic ground state among collinear orders", "method": {"name": "r²SCAN", "program": "dft", "known_error": "On metals of V to Ni other than oxides and halides in our tests, it told rightly whether a magnet has a net moment or is an antiferromagnet in 82 of 96, made strong magnets' net moments 14% too large on average, and gave moments to 13 of 22 that have no magnetic order. Its competing phases and elements may have used one too. Put on one zero, their energies agreed within 0.13 meV per atom in nine of ten, but about one magnetic run in fifty ended in another state."}, "notes": ["The moments are spins alone, and a site's is that within a sphere whose radius is about 0.4 of its atom's shortest bond.", "A label such as Ni1 counts that element's sites, in the structure's order.", "Moments that are too large can reverse the polarisation's sign, as they do in iron.", "In our tests r²SCAN made most magnetic metals' net moments too large, a few by over half. A weak moment can be several times too large, and even a large one may not be real."], "caution": "Some of these results are doubtful; see the notes after them.", "structure": {"cell": {"a": 2.476, "b": 3.488, "c": 4.965}, "sites": [["Ni", "1a", 0, 0, 0], ["Ni", "2t", 0.5, 0.5, 0.2452], ["Cu", "1c", 0, 0, 0.5]], "relaxed_in": "r²SCAN", "starting_structure": "a calculated one from the Alexandria database"}, "values": {"magnetic_order": "ferromagnetic", "kind_of_order_is_decided_in_this_method": true, "net_moment_μB_per_formula_unit": 1.92, "magnetisation_T": 0.52, "site_moments_μB": {"Ni1": 0.76, "Ni2": 0.66}, "spin_polarisation_at_fermi_level_percent": -71, "list_of_orders": [{"order": "parallel spins", "energy_meV_per_magnetic_atom": 0}, {"order": "spins opposed in none of the Ni2–Ni2 pairs at 2.44 Å, none of the Ni1–Ni2 pairs at 2.46 Å, none of the Ni1–Ni1 pairs at 2.48 Å and all of the Ni2–Ni2 pairs at 2.53 Å", "energy_meV_per_magnetic_atom": 16.4}, {"order": "spins opposed in all of the Ni2–Ni2 pairs at 2.44 Å, half of the Ni1–Ni2 pairs at 2.46 Å, none of the Ni1–Ni1 pairs at 2.48 Å and none of the Ni2–Ni2 pairs at 2.53 Å (0.5 μB on Ni)", "energy_meV_per_magnetic_atom": 55}]}, "ground_state": {"method": "r²SCAN", "program": "dft", "energy_above_hull_meV_per_atom": 44}, "notes_on_the_results": {"notes": ["By their coarse meshes of k-points, the list's energies can be several meV off.", "The polarisation is averaged over about 0.1 eV, and is negative since it favours the minority spin.", "Another structure of this formula, one from Alexandria in space group R-3m, lies 18 meV per atom below the crystal.", "This is the lowest state found from 18 collinear starts. The list's distances and energies, per Ni, are from rougher runs with fewer k-points, on the structure relaxed from parallel spins. With the two compared states relaxed and with the full k-points, the best other state lies 15.3 meV per Ni higher. The list leaves out further states, from +56 up."]}}